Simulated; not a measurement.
{"formula": "Ag5Zn4", "space_group": "I4/mmm", "property": "Bader charges", "method": {"name": "r²SCAN, with Bader's analysis of the density", "program": "our DFT code", "known_error": "In our tests on over 100 crystals, our DFT code's and VASP's mean charges of an element differed by 0.01 e in the median, and by about 0.3 e at most, in perchlorates, where our DFT code's match a calculation with all the electrons."}, "notes": ["Sites are numbered by element in the order of the structure's list, and are given only where an element's atoms differ by 0.05 e or more.", "A Bader charge is not an oxidation state: in a salt it's usually smaller, and in an alloy it also counts how the atoms share the space.", "Our own script averages the atoms' charges, and gives any maximum of the density on a bond between two like atoms of a non-metal or metalloid to those atoms.", "Electrons between the atoms, as in an electride, count as an atom's unless the density has a maximum there."], "structure": {"cell": {"a": 9.075, "c": 3.45}, "sites": [["Ag", "2a", 0, 0, 0], ["Ag", "8i", 0.3228, 0, 0], ["Zn", "8h", 0.3298, 0.3298, 0]], "relaxed_in": "r²SCAN", "starting_structure": "a calculated one from the Alexandria database"}, "values": {"mean_charges_e": {"Ag": -0.2, "Zn": 0.25}, "charges_of_unlike_sites_e": {"Ag1": -0.25, "Ag2": -0.19}, "mean_basin_volumes_Å3": {"Ag": 17.6, "Zn": 13.5}}, "ground_state": {"method": "r²SCAN", "program": "our DFT code", "energy_above_hull_meV_per_atom": 26, "magnetic_order": "none"}, "notes_on_the_results": {"notes": ["The remaining notes are on the crystal's structure and ground state.", "The crystal's relaxation began in space group Immm with 9 atoms in the primitive cell, and ended within 0.03 Å of the higher symmetry of space group I4/mmm."]}, "run_times": {"this_property": ["Our DFT code, r²SCAN single point with Bader charges (9 atoms, 640 k-points): 25 s on 4 vCPUs (AMD EPYC)."]}}